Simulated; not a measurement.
{"formula": "CePt2", "space_group": "Fd-3m", "property": "an error bar on a formation energy", "method": {"name": "BEEF-vdW's ensemble, starting from the crystal as relaxed in r²SCAN", "program": "VASP 6.6.1", "settings": {"compare": "elements"}, "run_in": "BEEF-vdW", "as_run": ["Energies in BEEF-vdW, by VASP. Each spread is one standard deviation over its ensemble of functionals, with the structures and densities held.", "The crystal was relaxed again in BEEF-vdW, from its ground state's magnetic order, and its volume grew by 3.8%."], "in_general": "The crystal, its elements and competing phases are relaxed in BEEF-vdW, which has an ensemble of variants (Wellendorff et al., 2012). All variants are GGAs with the same dispersion, so their spread misses shared errors. Of our 124 nonmagnetic compounds, 65% had a measured enthalpy within one spread. BEEF-vdW's formation enthalpies averaged 0.18 eV per atom too shallow for insulators, 0.12 for carbides, nitrides and borides, and about right for intermetallics. VASP gives the energies, their parts, forces and stresses, and ASE makes the ensemble's members from the parts. Our own scripts step the structures to their minima, take differences between phases, and work out the members' spread and shares."}, "notes": ["Energies in BEEF-vdW, by VASP. Each spread is one standard deviation over its ensemble of functionals, with the structures and densities held.", "It wasn't set against any competing phase.", "All the ensemble's functionals are GGAs, so its spread leaves out what a U or exact exchange would do to d or f electrons with moments. Our 124 test compounds had no moments."], "values": {"formation_energy_in_BEEF-vdW_in_eV_per_atom": null, "spread_of_the_formation_energy_over_BEEF-vdW's_ensemble_in_eV_per_atom": null}, "structure": {"origin_choice": 2, "cell": {"a": 7.761}, "sites": [["Ce", "8a", 0.125, 0.125, 0.125], ["Pt", "16d", 0.5, 0.5, 0.5]], "relaxed_in": "r²SCAN", "starting_structure": "a calculated one from the Materials Project"}, "notes_on_the_results": {"notes": ["The crystal was relaxed again in BEEF-vdW, from its ground state's magnetic order, and its volume grew by 3.8%.", "Formation energy: −1.007 eV per atom, with a spread of 0.080, from fcc Ce (space group Fm-3m) and fcc Pt (space group Fm-3m, ferromagnetic in BEEF-vdW, unlike the real metal).", "These energies are from a further run on each relaxed phase, in which the crystal ended 3 meV per atom higher than before, perhaps with the electrons in another state. So none of them is counted."]}, "run_times": {"this_calculation": ["VASP, BEEF-vdW single point, 3 runs (6 atoms): from 2.1 min (4×4×4 k-mesh, spin-polarised, light settings) to 5.2 min (7×7×7 k-mesh, spin-polarised) on 16 vCPUs (AMD EPYC), summing to 11 min.", "The learned potential PET-OMat, finite-difference Hessian to precondition DFT's relaxation, 2 runs (6 atoms): 8 to 10 s each on 4 vCPUs (Intel Xeon).", "VASP, BEEF-vdW relaxation, 2 runs (6 atoms, 3 steps): 2.7 min (6×6×6 k-mesh) and 5.7 min (7×7×7 k-mesh, spin-polarised) on 16 vCPUs (Intel Xeon).", "VASP, BEEF-vdW single point with its error ensemble, 4 runs: from 17 s (1 atom, 16×16×16 k-mesh) to 7.2 min (6 atoms, 7×7×7 k-mesh, spin-polarised) on 16 vCPUs, summing to 15 min.", "Together these used 9.0 vCPU-hours."]}}